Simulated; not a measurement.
{"material": "amorphous SiO₂/largely crystalline HfO₂ with an oxide layer of 75% Ge and 25% Dy", "family": "dipole layers between amorphous silica and largely crystalline hafnia", "design": {"dopant": "Dy", "codopant": "Ge", "share": 75}, "added_cations_1e14_per_cm2": {"Dy": 1.81, "Ge": 5.44}, "method": "Learned potentials made this structure. NEP89 quenched the two films, and PET-MAD relaxed them, and then, with every mass set to 25 u, melted the middle of the stack at 5000 K, held it at 3200 K for 4.5 ps, cooled it to 1400 K in 9 ps and then to 100 K, and relaxed it. r²SCAN in our DFT code at 500 eV (PAW, Γ point, dipole correction) then relaxed it for up to 12 steps, towards 0.12 eV/Å. Atoms tagged 0 stayed where the potentials put them, and those tagged 2 moved as one body. The undoped stacks' and crystalline oxides' values were calculated beforehand in our DFT code, with the same PAW files. A threshold shift is the vacuum step of a blank, which is the same stack with a layer of HfO₂, less this stack's. The learned potential is poor for open 4f shells, so it melted Y in place of Dy, and only the DFT relaxation tells the two apart. There Dy is trivalent, with its 4f electrons held in the core, so their levels are left out of the gap.", "check_against_measurements": "This method missed its check: for six elements, differences between mean shifts were 0.32 V off, where 0.25 was allowed and predicting no change gives 0.44. That supports a large change's direction, and not its size. The other quantities are unchecked. Measured with Dy alone, in other stacks: about −0.25 V from a 1 nm cap, of which an unknown share reached the interface (Van Elshocht et al., Journal of Vacuum Science and Technology B 27, 209, 2009). No measured shift was compared for Ge.", "limits": "There is no silicon channel, gate metal or fixed charge, and the layer was put at the interface by hand. The potentials have no explicit long-range electrostatics. PET-MAD's energies favour large dipoles more than r²SCAN's do, so it probably exaggerates differences between layers. The slab's free faces can set its gap. The melt's height is fixed by an assumed volume for each oxide, which the added thickness mostly repeats.", "note": "This is one small glass. Its step scatters from glass to glass by 0.6 to 1.2 V, depending on the layer, so only the mean of many is a prediction. A state's shares are as our DFT code divides it among the atoms, and another division would give other shares.", "caution": "Some of these results are doubtful; see the notes after them.", "zero_of_the_shifts": "The blank only adds HfO₂ to HfO₂, which should shift nothing, yet its vacuum step lies 0.26 ± 0.05 V from that of the stack with no layer, for an unknown cause. So the zero of these shifts is unsure by about that much, and those from the blank were mostly more negative than the measured ones. This layer's mean shift is negative from the blank and positive from the stack with no layer, so the calculation doesn't show which way it moves a threshold.", "threshold_shift_of_all_cells_V": {"mean": -0.14, "standard_error": 0.072, "cells": 127, "mean_from_the_stack_with_no_layer": 0.128}, "r2SCAN": {"vacuum_step_hafnia_less_silica_eV": 0.203, "slab_gap_eV": 3.557, "highest_filled_state_shares": {"O": 0.95, "Si": 0.0, "Hf": 0.05, "Ge": 0.0, "Dy": 0.0}, "lowest_empty_state_shares": {"O": 0.64, "Si": 0.1, "Hf": 0.05, "Ge": 0.18, "Dy": 0.02}, "threshold_shift_V": -1.81, "largest_force_left_eV_per_angstrom": 0.113, "dopants": {"Dy": {"effective_coordination_number": 6.06, "oxygen_bond_angstrom": 2.269, "share_of_its_oxygens_on_Si": 0.18, "share_of_its_oxygens_on_Hf": 0.64}, "Ge": {"effective_coordination_number": 3.93, "oxygen_bond_angstrom": 1.752, "share_of_its_oxygens_on_Si": 0.36, "share_of_its_oxygens_on_Hf": 0.45}}, "Si_O_Si_bridges": 42, "oxygens_on_one_Si": 12, "O_O_bonds": 0}, "structure_from_the_learned_potentials": {"cell_angstrom": [10.5, 10.5, 29.0], "elements": "O O O Si O Si O Si O O O Si Si O Si O Si O O Si O O O Si Si O O O Si Si O Si O Si O Si O Si O Si O O Si O Si O O O O Si O O O O O O O O O O Si O Si O Si O O O O O Si O Hf Hf O Hf O O O O O O Hf O Hf Hf O Hf O Hf O O O O O Hf Hf Hf O O Hf O Hf O O O O Hf Hf O O O Hf O O O Hf O O Hf O O O Hf O O O O O O Hf O Hf O O O Hf O O Hf O O Hf O O O O O Ge O Dy Ge Ge O O Ge O O O Ge O O O Ge Dy O O", "tags": "11101001101000111110100100000011100101010110010010110101001111001000111022211212212212111122111211121212112121212212112221222121211121221212122111111111111111111111111", "positions_angstrom": [[2.797, 5.683, 9.902], [4.179, 1.456, 12.299], [4.526, 0.54, 9.821], [3.048, 6.274, 8.445], [6.035, 6.213, 10.023], [3.704, 4.766, 5.979], [3.866, 1.414, 7.49], [4.815, 0.275, 11.385], [1.854, 10.286, 12.612], [5.513, 8.206, 5.365], [8.438, 5.812, 13.294], [8.765, 9.824, 6.297], [5.03, 0.634, 8.307], [2.208, 0.648, 5.541], [2.5, 9.134, 11.613], [6.382, 10.413, 11.669], [5.651, 7.368, 8.97], [8.308, 8.747, 10.782], [8.423, 1.626, 9.893], [8.962, 6.721, 6.489], [6.465, 6.718, 14.797], [8.94, 5.704, 7.768], [10.147, 10.12, 5.453], [4.937, 6.683, 15.421], [7.987, 1.631, 8.284], [7.657, 6.452, 5.518], [0.04, 3.918, 8.926], [5.44, 9.821, 7.415], [5.764, 9.775, 5.808], [8.961, 4.293, 8.565], [4.096, 9.372, 11.783], [6.789, 8.889, 11.225], [1.205, 1.436, 8.993], [3.611, 1.467, 5.889], [2.461, 5.691, 5.376], [7.503, 7.177, 13.65], [8.666, 0.412, 7.487], [9.09, 1.869, 11.357], [1.766, 6.825, 7.623], [1.114, 10.316, 9.086], [6.324, 6.992, 7.562], [7.843, 4.359, 9.793], [3.493, 4.385, 10.594], [6.371, 1.542, 8.357], [6.106, 6.777, 5.957], [9.28, 0.395, 12.112], [8.414, 3.063, 7.635], [5.112, 5.533, 5.553], [2.152, 9.511, 10.059], [1.471, 6.856, 6.014], [6.028, 8.675, 9.819], [10.219, 9.96, 9.797], [4.819, 0.511, 5.213], [3.689, 4.905, 12.129], [8.879, 8.308, 6.894], [4.976, 3.909, 10.07], [3.632, 4.993, 7.6], [3.628, 3.132, 5.567], [2.306, 7.565, 11.979], [0.044, 2.506, 11.111], [9.633, 9.511, 11.206], [6.629, 7.834, 12.459], [1.202, 9.896, 5.959], [1.726, 8.403, 5.48], [6.372, 4.706, 10.447], [1.096, 9.805, 7.564], [4.09, 7.516, 8.643], [7.354, 10.024, 5.481], [8.394, 2.784, 12.475], [2.384, 3.251, 10.33], [0.923, 2.814, 9.797], [10.402, 6.494, 5.747], [4.132, 9.36, 23.353], [9.389, 9.355, 23.365], [5.279, 0.607, 23.787], [8.398, 9.542, 19.697], [7.136, 3.953, 20.183], [0.353, 2.355, 21.969], [2.122, 9.348, 17.693], [5.604, 5.859, 21.968], [5.275, 4.109, 23.782], [8.434, 10.473, 15.231], [4.128, 5.856, 23.353], [8.135, 2.355, 21.782], [9.971, 9.755, 14.135], [1.47, 0.607, 22.251], [5.738, 3.016, 17.327], [2.094, 9.662, 15.791], [1.785, 0.479, 20.105], [2.767, 5.967, 19.644], [0.356, 9.356, 21.97], [8.13, 5.858, 21.782], [6.438, 4.586, 12.06], [1.778, 4.224, 20.187], [3.79, 2.024, 18.643], [1.465, 7.605, 22.247], [7.82, 5.702, 19.555], [8.477, 2.269, 19.586], [6.681, 6.199, 17.913], [2.839, 0.611, 23.726], [5.562, 1.118, 18.424], [0.032, 7.601, 23.78], [5.661, 8.004, 18.341], [5.274, 7.607, 23.784], [9.409, 0.597, 20.1], [8.313, 4.14, 17.956], [8.093, 0.607, 23.744], [6.824, 4.493, 16.666], [4.129, 2.356, 23.355], [6.797, 0.71, 20.056], [2.878, 5.853, 21.764], [8.692, 8.06, 14.267], [1.466, 4.105, 22.248], [2.884, 9.368, 21.765], [9.83, 6.556, 16.764], [5.61, 9.36, 21.974], [1.867, 2.376, 19.448], [5.774, 0.389, 16.559], [2.835, 4.108, 23.721], [9.387, 2.352, 23.365], [0.35, 5.854, 21.965], [1.614, 7.688, 20.126], [8.09, 7.607, 23.738], [6.72, 4.107, 22.264], [0.032, 4.104, 23.783], [10.335, 2.781, 19.137], [2.882, 2.354, 21.764], [7.853, 1.376, 17.822], [2.836, 7.609, 23.716], [9.926, 8.674, 18.784], [2.806, 9.284, 19.562], [4.69, 9.841, 18.88], [9.384, 5.853, 23.364], [0.14, 4.193, 15.318], [8.089, 4.106, 23.738], [8.139, 9.364, 21.783], [3.779, 3.631, 17.15], [0.036, 0.604, 23.785], [4.127, 7.514, 19.527], [6.724, 0.608, 22.268], [7.065, 7.668, 20.037], [5.609, 2.357, 21.974], [6.719, 7.608, 22.265], [1.636, 2.412, 13.353], [3.111, 3.663, 15.237], [1.52, 6.202, 18.006], [7.381, 3.85, 14.86], [1.518, 5.411, 13.595], [1.604, 3.767, 14.468], [7.359, 9.241, 17.864], [0.009, 4.366, 17.592], [7.48, 0.093, 16.632], [2.811, 1.105, 13.387], [0.65, 0.341, 15.3], [3.836, 6.933, 14.244], [7.66, 4.168, 13.21], [3.985, 4.945, 18.544], [4.938, 5.201, 16.056], [1.84, 3.154, 17.574], [0.042, 7.156, 18.309], [10.401, 8.701, 12.322], [9.756, 5.922, 19.338], [3.382, 0.376, 14.849], [2.923, 6.25, 12.929], [10.287, 6.448, 14.705], [4.762, 7.832, 16.528], [0.878, 8.344, 14.864]]}, "structure_after_r2SCAN": {"cell_angstrom": [10.5, 10.5, 29.0], "elements": "O O O Si O Si O Si O O O Si Si O Si O Si O O Si O O O Si Si O O O Si Si O Si O Si O Si O Si O Si O O Si O Si O O O O Si O O O O O O O O O O Si O Si O Si O O O O O Si O Hf Hf O Hf O O O O O O Hf O Hf Hf O Hf O Hf O O O O O Hf Hf Hf O O Hf O Hf O O O O Hf Hf O O O Hf O O O Hf O O Hf O O O Hf O O O O O O Hf O Hf O O O Hf O O Hf O O Hf O O O O O Ge O Dy Ge Ge O O Ge O O O Ge O O O Ge Dy O O", "tags": "11101001101000111110100100000011100101010110010010110101001111001000111022211212212212111122111211121212112121212212112221222121211121221212122111111111111111111111111", "positions_angstrom": [[2.786, 5.662, 9.884], [4.164, 1.45, 12.275], [4.52, 0.528, 9.812], [3.048, 6.274, 8.445], [6.022, 6.2, 10.011], [3.704, 4.766, 5.979], [3.866, 1.414, 7.49], [4.799, 0.26, 11.381], [1.863, 10.271, 12.61], [5.513, 8.206, 5.365], [8.409, 5.782, 13.202], [8.765, 9.824, 6.297], [5.03, 0.634, 8.307], [2.208, 0.648, 5.541], [2.477, 9.116, 11.602], [6.369, 10.406, 11.651], [5.65, 7.363, 8.97], [8.304, 8.739, 10.776], [8.419, 1.614, 9.879], [8.962, 6.721, 6.489], [6.45, 6.704, 14.72], [8.94, 5.704, 7.768], [10.147, 10.12, 5.453], [4.923, 6.618, 15.34], [7.987, 1.631, 8.284], [7.657, 6.452, 5.518], [0.04, 3.918, 8.926], [5.44, 9.821, 7.415], [5.764, 9.775, 5.808], [8.961, 4.293, 8.565], [4.08, 9.356, 11.757], [6.782, 8.888, 11.203], [1.194, 1.439, 8.957], [3.611, 1.467, 5.889], [2.461, 5.691, 5.376], [7.482, 7.152, 13.574], [8.666, 0.412, 7.487], [9.094, 1.844, 11.339], [1.766, 6.825, 7.623], [1.105, 10.324, 9.079], [6.324, 6.992, 7.562], [7.838, 4.364, 9.778], [3.495, 4.359, 10.563], [6.371, 1.542, 8.357], [6.106, 6.777, 5.957], [9.286, 0.368, 12.077], [8.414, 3.063, 7.635], [5.112, 5.533, 5.553], [2.133, 9.523, 10.05], [1.471, 6.856, 6.014], [6.045, 8.679, 9.783], [10.193, 9.967, 9.748], [4.819, 0.511, 5.213], [3.703, 4.876, 12.087], [8.879, 8.308, 6.894], [4.969, 3.895, 10.008], [3.632, 4.993, 7.6], [3.628, 3.132, 5.567], [2.32, 7.534, 11.905], [0.045, 2.477, 11.086], [9.644, 9.49, 11.164], [6.589, 7.8, 12.392], [1.202, 9.896, 5.959], [1.726, 8.403, 5.48], [6.357, 4.686, 10.42], [1.096, 9.805, 7.564], [4.09, 7.516, 8.643], [7.354, 10.024, 5.481], [8.392, 2.765, 12.436], [2.386, 3.23, 10.298], [0.922, 2.805, 9.782], [10.402, 6.494, 5.747], [4.091, 9.283, 23.222], [9.348, 9.278, 23.234], [5.238, 0.53, 23.656], [8.36, 9.484, 19.575], [7.086, 3.889, 20.05], [0.312, 2.278, 21.837], [2.077, 9.271, 17.59], [5.564, 5.782, 21.836], [5.234, 4.032, 23.651], [8.418, 10.431, 15.129], [4.087, 5.779, 23.221], [8.094, 2.278, 21.651], [9.981, 9.733, 14.079], [1.429, 0.53, 22.119], [5.7, 2.938, 17.236], [2.103, 9.602, 15.711], [1.752, 0.402, 19.974], [2.717, 5.885, 19.508], [0.315, 9.279, 21.838], [8.089, 5.781, 21.65], [6.405, 4.52, 12.021], [1.725, 4.15, 20.039], [3.738, 1.936, 18.497], [1.424, 7.528, 22.115], [7.804, 5.636, 19.452], [8.444, 2.203, 19.468], [6.634, 6.116, 17.824], [2.798, 0.534, 23.594], [5.513, 1.035, 18.303], [-0.009, 7.524, 23.649], [5.624, 7.92, 18.261], [5.234, 7.53, 23.652], [9.369, 0.528, 19.977], [8.298, 4.067, 17.869], [8.052, 0.53, 23.612], [6.792, 4.414, 16.619], [4.089, 2.279, 23.223], [6.759, 0.634, 19.925], [2.837, 5.776, 21.632], [8.69, 8.036, 14.135], [1.425, 4.028, 22.116], [2.843, 9.29, 21.634], [9.752, 6.498, 16.649], [5.569, 9.282, 21.842], [1.824, 2.294, 19.313], [5.735, 0.335, 16.419], [2.794, 4.031, 23.59], [9.346, 2.275, 23.233], [0.309, 5.777, 21.833], [1.557, 7.605, 19.977], [8.049, 7.53, 23.607], [6.679, 4.03, 22.133], [-0.009, 4.027, 23.651], [10.301, 2.697, 19.003], [2.842, 2.277, 21.633], [7.824, 1.301, 17.702], [2.795, 7.532, 23.584], [9.872, 8.611, 18.644], [2.775, 9.209, 19.461], [4.647, 9.76, 18.763], [9.343, 5.776, 23.232], [0.088, 4.171, 15.204], [8.048, 4.029, 23.607], [8.098, 9.287, 21.651], [3.737, 3.553, 17.026], [-0.005, 0.527, 23.654], [4.08, 7.432, 19.427], [6.684, 0.531, 22.136], [7.028, 7.599, 19.915], [5.568, 2.28, 21.843], [6.679, 7.531, 22.134], [1.596, 2.38, 13.267], [3.067, 3.662, 15.105], [1.486, 6.138, 17.844], [7.392, 3.816, 14.81], [1.476, 5.385, 13.472], [1.549, 3.749, 14.364], [7.305, 9.17, 17.731], [-0.013, 4.303, 17.491], [7.439, 0.026, 16.52], [2.802, 1.111, 13.372], [0.652, 0.291, 15.251], [3.814, 6.899, 14.174], [7.644, 4.142, 13.167], [3.937, 4.879, 18.394], [4.933, 5.121, 15.924], [1.804, 3.069, 17.428], [0.014, 7.1, 18.176], [10.468, 8.681, 12.231], [9.736, 5.864, 19.211], [3.371, 0.407, 14.837], [2.906, 6.216, 12.866], [10.255, 6.423, 14.614], [4.72, 7.755, 16.452], [0.875, 8.3, 14.776]]}, "notes_on_the_results": {"known_limit": "Where our DFT code holds a lanthanide's 4f shell in the core, it uses pslibrary's PAW files with an added f projector. That projector was set by agreement with VASP, so a repeat in VASP isn't wholly independent. "}, "run_times": ["melt and quench of 2 cells with the learned potential PET-MAD, 64 runs (167 atoms): 2,056 to 4,812 s each on 4 vCPUs (AMD EPYC, Intel Xeon).", "r²SCAN relaxation in our DFT code, 127 runs (167 atoms): 103 to 2,742 s each on 16 vCPUs (AMD EPYC, Intel Xeon).", "HSE06 single point in our DFT code, 4 runs (167 atoms): 572 to 2,752 s each on 16 vCPUs (AMD EPYC, Intel Xeon)."]}